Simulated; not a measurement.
{"formula": "CrXeF6", "space_group": "P2_1/c", "property": "band gap", "method": {"name": "HSE06, without phonons or spin–orbit coupling, but for the values that name the coupling", "program": "dft", "known_error": "In our tests on 44 magnetic insulators of 3d metals, HSE06 missed the measured gap, mostly an edge of absorption, by 0.7 eV on average, and was usually too wide."}, "notes": ["Excitations within a partly filled d shell can absorb light far below this gap.", "That is with the moments along c, and is only an estimate, since a magnet's band edges may be other states in the two methods.", "Coordinates of k are in the reciprocal axes of the conventional cell.", "The remaining notes are on the crystal's structure and ground state.", "r²SCAN+U+rVV10 can choose the wrong magnetic order, or give one to a crystal that really has none."], "structure": {"cell": {"a": 7.339, "b": 7.192, "c": 12.325, "beta": 126.73}, "sites": [["Cr", "4e", 0.0119, 0.0942, 0.259], ["Xe", "4e", 0.3801, 0.6544, 0.6126], ["F", "4e", 0.0316, 0.1524, 0.8104], ["F", "4e", 0.1037, 0.1553, 0.1602], ["F", "4e", 0.1593, 0.549, 0.1887], ["F", "4e", 0.2715, 0.0475, 0.4087], ["F", "4e", 0.2953, 0.6488, 0.4147], ["F", "4e", 0.4744, 0.6508, 0.7973]], "relaxed_in": "r²SCAN+U+rVV10 (U = 1 eV on Cr)", "starting_structure": "a measured one from the Crystallography Open Database"}, "values": {"band_gap_eV": 3.45, "gap_type": "indirect, but nearly direct", "valence_top_at": "zone-boundary point k = (0, 0.5, 0)", "conduction_bottom_at": "zone-boundary point k = (0.5, 0, −1)", "least_direct_gap_eV": 3.46, "least_direct_gap_at": "zone-boundary point k = (0, 0.5, 0)", "band_gap_with_spin_orbit_eV": 3.44, "sizes_of_the_largest_moments_within_atomic_spheres_μB": {"Cr": 1.57}}, "ground_state": {"method": "r²SCAN+U+rVV10", "program": "dft", "energy_above_hull_meV_per_atom": 4, "band_gap_eV": 1.58, "band_gap_with_spin_orbit_eV": 1.57, "magnetic_order": "antiferromagnetic"}, "notes_on_the_results": {"notes": ["The gap with spin–orbit coupling is HSE06's, less the 0.01 eV that the coupling takes from the gap in r²SCAN+U+rVV10 on this structure.", "The remaining notes are on the crystal's structure and ground state.", "Its volume ends 5% smaller than in the measured structure from which it began. The calculation leaves out thermal and zero-point expansion."]}, "run_times": {"this_property": ["HSE06 single point with band energies (32 atoms, 18 k-points, bands at 7 k-points, spin-polarised): 5.2 min on 16 vCPUs (AMD EPYC)."]}}